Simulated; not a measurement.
{"formula": "Nb2RuPtSn2", "space_group": "I-42d", "property": "infrared spectrum", "method": {"name": "r²SCAN, from the harmonic vibrations at Γ and the Born charges", "program": "dft", "known_error": "In our tests of r²SCAN on 200 measured infrared and Raman lines of 41 crystals, half of the frequencies were within 1.6% and nine in ten within 7%, soft ones worst, but no intensity was compared with a measurement."}, "notes": ["By symmetry, the optical modes are 2A1 + 4B1, seen in Raman spectra alone; 5B2 + 9E, seen in both Raman and infrared spectra; and 4A2, seen in neither.", "The lines are at their harmonic, transverse frequencies. Stability away from Γ wasn't calculated. Intensities are areas, averaged over directions and for a mole of the formula as it's written. A relative one has the largest as 100, and is null where symmetry forbids the line. Brackets give the direction of the field that is absorbed. Only the main shares of the kinetic energy are given.", "The values leave out spin–orbit coupling.", "The remaining notes are on the crystal's structure and ground state.", "In an intermetallic compound, boride, carbide or silicide of a transition metal, the gap in r²SCAN can be too wide as well as too narrow."], "structure": {"cell": {"a": 6.215, "c": 12.394}, "sites": [["Nb", "8d", 0.241, 0.25, 0.125], ["Ru", "4a", 0, 0, 0], ["Pt", "4b", 0, 0, 0.5], ["Sn", "8d", 0.7531, 0.25, 0.125]], "relaxed_in": "r²SCAN", "starting_structure": "a calculated one from the Open Quantum Materials Database"}, "values": {"infrared_active_lines": 14, "strongest_line_cm-1": 235, "its_intensity_km_per_mol": 1043, "total_intensity_km_per_mol": 3402, "highest_polar_longitudinal_frequency_cm-1": 267, "lines": [{"frequency_cm-1": 96, "symmetry": "E (⊥ c)", "relative_intensity": 0, "raman_active": true, "kinetic_energy": "Pt 43%, Sn 43%"}, {"frequency_cm-1": 98, "symmetry": "B2 (∥ c)", "relative_intensity": 0, "raman_active": true, "kinetic_energy": "Sn 52%, Pt 23%, Ru 19%"}, {"frequency_cm-1": 99, "symmetry": "B1", "relative_intensity": null, "raman_active": true, "kinetic_energy": "Sn 46%, Pt 40%"}, {"frequency_cm-1": 118, "symmetry": "A2", "relative_intensity": null, "raman_active": false, "kinetic_energy": "Sn 66%, Nb 34%"}, {"frequency_cm-1": 125, "symmetry": "E (⊥ c)", "relative_intensity": 1, "raman_active": true, "kinetic_energy": "Sn 56%, Pt 24%"}, {"frequency_cm-1": 126, "symmetry": "A1", "relative_intensity": null, "raman_active": true, "kinetic_energy": "Sn 69%, Nb 31%"}, {"frequency_cm-1": 129, "symmetry": "A2", "relative_intensity": null, "raman_active": false, "kinetic_energy": "Sn 69%, Nb 31%"}, {"frequency_cm-1": 147, "symmetry": "E (⊥ c)", "relative_intensity": 1, "raman_active": true, "kinetic_energy": "Pt 58%, Nb 19%"}, {"frequency_cm-1": 148, "symmetry": "B1", "relative_intensity": null, "raman_active": true, "kinetic_energy": "Pt 42%, Nb 38%, Sn 20%"}, {"frequency_cm-1": 152, "symmetry": "B2 (∥ c)", "relative_intensity": 10, "raman_active": true, "kinetic_energy": "Nb 47%, Pt 33%, Sn 16%"}, {"frequency_cm-1": 175, "symmetry": "E (⊥ c)", "relative_intensity": 18, "raman_active": true, "kinetic_energy": "Sn 34%, Pt 32%, Nb 19%"}, {"frequency_cm-1": 183, "symmetry": "E (⊥ c)", "relative_intensity": 34, "raman_active": true, "kinetic_energy": "Nb 67%, Sn 31%"}, {"frequency_cm-1": 184, "symmetry": "B2 (∥ c)", "relative_intensity": 7, "raman_active": true, "kinetic_energy": "Sn 51%, Nb 49%"}, {"frequency_cm-1": 188, "symmetry": "E (⊥ c)", "relative_intensity": 10, "raman_active": true, "kinetic_energy": "Nb 60%, Sn 22%, Ru 17%"}, {"frequency_cm-1": 207, "symmetry": "E (⊥ c)", "relative_intensity": 16, "raman_active": true, "kinetic_energy": "Nb 45%, Ru 28%, Sn 17%"}, {"frequency_cm-1": 209, "symmetry": "B1", "relative_intensity": null, "raman_active": true, "kinetic_energy": "Nb 37%, Ru 37%, Pt 17%"}, {"frequency_cm-1": 213, "symmetry": "B2 (∥ c)", "relative_intensity": 73, "raman_active": true, "kinetic_energy": "Nb 39%, Ru 37%"}, {"frequency_cm-1": 224, "symmetry": "E (⊥ c)", "relative_intensity": 35, "raman_active": true, "kinetic_energy": "Nb 41%, Sn 29%, Ru 26%"}, {"frequency_cm-1": 229, "symmetry": "B2 (∥ c)", "relative_intensity": 21, "raman_active": true, "kinetic_energy": "Sn 37%, Nb 34%, Ru 27%"}, {"frequency_cm-1": 232, "symmetry": "A2", "relative_intensity": null, "raman_active": false, "kinetic_energy": "Nb 66%, Sn 34%"}, {"frequency_cm-1": 234, "symmetry": "A2", "relative_intensity": null, "raman_active": false, "kinetic_energy": "Nb 69%, Sn 31%"}, {"frequency_cm-1": 235, "symmetry": "E (⊥ c)", "relative_intensity": 100, "raman_active": true, "kinetic_energy": "Ru 66%, Sn 20%"}, {"frequency_cm-1": 236, "symmetry": "A1", "relative_intensity": null, "raman_active": true, "kinetic_energy": "Nb 69%, Sn 31%"}, {"frequency_cm-1": 238, "symmetry": "B1", "relative_intensity": null, "raman_active": true, "kinetic_energy": "Ru 53%, Sn 26%, Nb 21%"}]}, "ground_state": {"method": "r²SCAN", "program": "dft", "energy_above_hull_meV_per_atom": 0, "magnetic_order": "none"}, "notes_on_the_results": {"notes": ["The Born charges, as means over directions and each element's atoms, are 4.51 for Nb, −7.42 for Ru, −4.93 for Pt and 1.66 for Sn."]}, "run_times": {"this_property": ["r²SCAN DFPT Γ-point phonons, permittivity and Born charges with their ground state (12 atoms, 144 k-points, 9×9×9 k-mesh for the density and further k-points of its own for the field's response): 2.7 min on 16 vCPUs (AMD EPYC)."]}}